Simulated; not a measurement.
{"formula": "C26H40O2", "space_group": "P-1", "property": "effective masses", "method": {"name": "r²SCAN+rVV10 without spin–orbit coupling or phonons, as the bare bands' conductivity masses, averaged over each edge's carriers at 300 K", "program": "The DFT code and BoltzTraP2 26.3.1"}, "notes": ["A carrier's mass is the harmonic mean over directions.", "The distance to the next band is the least at one k-point, among the states within 0.1 eV of the edge.", "A density-of-states mass gives the effective density of states at 300 K, and can lie under the conductivity mass where a band isn't parabolic.", "Values are capped at 50 mₑ. A heavier mass is only rough, and the interpolation's noise can make it far too light.", "Coordinates of k are in the reciprocal axes of the conventional cell.", "The remaining notes are on the crystal's structure and ground state.", "In a crystal of molecules, the gap in r²SCAN+rVV10 was typically 35 to 45% narrower than by G₀W₀ in our tests."], "structure": {"cell": {"a": 7.19, "b": 8.976, "c": 9.117, "alpha": 63.9, "beta": 90.42, "gamma": 89.3}, "sites": [["C", "2i", 0.0085, 0.2495, 0.4433], ["C", "2i", 0.0392, 0.7989, 0.0149], ["C", "2i", 0.0982, 0.2737, 0.8459], ["C", "2i", 0.1458, 0.3196, 0.3062], ["C", "2i", 0.257, 0.3627, 0.8836], ["C", "2i", 0.2815, 0.8879, 0.5005], ["C", "2i", 0.2904, 0.8869, 0.3497], ["C", "2i", 0.3053, 0.4037, 0.3496], ["C", "2i", 0.3942, 0.4391, 0.7449], ["C", "2i", 0.4189, 0.9649, 0.7075], ["C", "2i", 0.4247, 0.963, 0.5535], ["C", "2i", 0.4469, 0.4751, 0.2139], ["C", "2i", 0.441, 0.9611, 0.2468], ["H", "2i", 0.029, 0.1095, 0.0965], ["H", "2i", 0.0256, 0.361, 0.7341], ["H", "2i", 0.0463, 0.6523, 0.5273], ["H", "2i", 0.074, 0.1532, 0.5541], ["H", "2i", 0.0735, 0.4088, 0.1956], ["H", "2i", 0.098, 0.7022, 0.9859], ["H", "2i", 0.1546, 0.8598, 0.0442], ["H", "2i", 0.1559, 0.1752, 0.8183], ["H", "2i", 0.2001, 0.2201, 0.2792], ["H", "2i", 0.1823, 0.8303, 0.3092], ["H", "2i", 0.1999, 0.4602, 0.913], ["H", "2i", 0.2503, 0.5035, 0.3765], ["H", "2i", 0.304, 0.9074, 0.7876], ["H", "2i", 0.331, 0.2754, 0.9944], ["H", "2i", 0.3216, 0.5287, 0.6345], ["H", "2i", 0.3748, 0.3147, 0.4621], ["H", "2i", 0.377, 0.5635, 0.1011], ["H", "2i", 0.4505, 0.3426, 0.7139], ["H", "2i", 0.4449, 0.9588, 0.1288], ["H", "2i", 0.5029, 0.3754, 0.1874], ["O", "2i", 0.142, 0.8212, 0.6073]], "relaxed_in": "r²SCAN+rVV10", "starting_structure": "a measured one from the Crystallography Open Database"}, "values": {"electron_mass_mₑ": 9.6, "electron_masses_by_direction_mₑ": {"at 3° from a": 4.6, "at 5° from b": 12, "at 4° from the normal to the ab plane": "over 50"}, "electron_density_of_states_mass_mₑ": 6.6, "effective_density_of_conduction_states_at_300_K_per_cm3": 4.3e+20, "conduction_bottom_at": "zone-boundary point k = (0.5, 0.5, 0.5)", "distance_to_the_next_conduction_band_eV": 0.35, "hole_mass_mₑ": 5.2, "hole_masses_by_direction_mₑ": {"along a": 2.2, "along [01−1]": 10, "at 2° from [011]": 30}, "hole_density_of_states_mass_mₑ": 4.8, "effective_density_of_valence_states_at_300_K_per_cm3": 2.7e+20, "valence_top_at": "zone-boundary point k = (0.5, 0.5, 0.5)", "distance_to_the_next_valence_band_eV": 1.03}, "ground_state": {"method": "r²SCAN+rVV10", "program": "dft", "energy_above_hull_meV_per_atom": 90, "magnetic_order": "none"}, "notes_on_the_results": {"notes": ["Electrons, whose edge lies at the zone-boundary point k = (0.5, 0.5, 0.5): 4.58 mₑ at 3° from a, 11.9 at 5° from b and 91 at 4° from the normal to the ab plane, with a harmonic mean of 9.58. Their density-of-states mass, with all bands and valleys, is 6.65 mₑ. At the edge's own wavevector, the next band lies 0.52 eV higher. Among the states within 0.1 eV of the edge, that vertical distance falls to about 0.35 eV.", "The remaining notes are on the crystal's structure and ground state.", "Its volume ends 5% smaller than in the measured structure from which it began. The calculation leaves out thermal and zero-point expansion."], "on_the_method": {"known_error": "We have no test on crystals of molecules or on bands as narrow as its electrons' and holes', whose masses depend strongly on the functional, and whose real carriers often hop as small polarons."}}, "run_times": {"this_property": ["r²SCAN+rVV10 single point with band energies, 4 runs (68 atoms, 24 k-points): from 16 s (bands at 172 k-points) to 39 s (bands at 320 k-points) on 16 vCPUs (AMD EPYC), summing to 1.8 min.", "BoltzTraP2, band interpolation and Boltzmann transport (68 atoms, 3 bands, 201 irreducible k-points): 2 s on 4 vCPUs (AMD EPYC).", "Together these used 29 vCPU-minutes."]}}